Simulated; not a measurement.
{"formula": "Mg3Ga", "space_group": "I4/mmm", "property": "plasma frequency and Fermi velocity", "method": {"name": "r²SCAN", "program": "The DFT code and BoltzTraP2 26.3.1", "known_error": "In our tests on 28 metals, its plasma frequencies missed the measured ones by 13% in the median and were mostly too high, most of all in the magnets Fe and FeSn, at 1.7 and 2.6 times the measured."}, "notes": ["BoltzTraP2 interpolated the bands from 4641 irreducible k-points. The sums over the Fermi surface are at 300 K, without spin–orbit coupling. The plasma frequency is Drude's, unscreened. All electrons are taken to have one mean free path λ, which isn't calculated. Correlations that make electrons heavier are left out."], "structure": {"cell": {"a": 4.319, "c": 8.694}, "sites": [["Mg", "2a", 0, 0, 0], ["Mg", "4d", 0, 0.5, 0.25], ["Ga", "2b", 0, 0, 0.5]], "relaxed_in": "r²SCAN", "starting_structure": "a calculated one from the Alexandria database"}, "values": {"plasma_frequency_eV": 7.9, "rms_fermi_velocity_1e5_m_per_s": 11.4, "resistivity_times_mean_free_path_1e-16_ohm_m2": 9.31, "lowest_plasma_frequency_eV": 7.8, "highest_plasma_frequency_eV": 8.1, "resistivity_times_mean_free_path_along_best_axis_1e-16_ohm_m2": 9.09, "resistivity_times_mean_free_path_along_worst_axis_1e-16_ohm_m2": 9.42}, "ground_state": {"method": "r²SCAN", "program": "dft", "energy_above_hull_meV_per_atom": 62, "magnetic_order": "none"}, "notes_on_the_results": {"notes": ["The plasma frequency is 7.80 eV in the ab plane and 8.10 along c, with a root mean square of 7.90. On their own k-mesh, these sums have 0.37 states per eV and atom at the Fermi level.", "The resistivity times λ is 9.42 × 10⁻¹⁶ Ω m² in the ab plane and 9.09 along c, with a harmonic mean of 9.31.", "The remaining notes are on the crystal's structure and ground state.", "The crystal's relaxation began in space group Fmmm with 4 atoms in the primitive cell, and ended within 0.03 Å of the higher symmetry of space group I4/mmm.", "Another structure of this formula, one built by analogy with a form of Mg₃In, in space group R-3m, lies 27 meV per atom below the crystal."]}, "run_times": {"this_property": ["r²SCAN single point with band energies, 5 runs (4 atoms, 600 k-points): from 11 s to 23 s (both of those: bands at 320 k-points) on 4 vCPUs, summing to 78 s.", "r²SCAN single point with band energies, 3 runs (4 atoms, 600 k-points): from 11 s (bands at 1,590 k-points) to 18 s (bands at 2,320 k-points) on 16 vCPUs (Intel Xeon), summing to 46 s.", "BoltzTraP2, band interpolation and Boltzmann transport, 3 runs (4 atoms, 5 bands): from 10 s (100 irreducible k-points) to 22 s (1,590 irreducible k-points) on 4 vCPUs (Intel Xeon), summing to 43 s.", "BoltzTraP2, band interpolation and Boltzmann transport (4 atoms, 5 bands, 4,641 irreducible k-points): 2.3 min on 32 vCPUs (AMD EPYC).", "Together these used 95 vCPU-minutes."]}}